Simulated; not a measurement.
{"formula": "Ca2NiMnCm2O8", "space_group": "Cm", "property": "refractive index and optical absorption", "method": {"name": "r²SCAN+U by independent particles, moved to HSE06's gap, without excitons, local fields, phonons or spin–orbit coupling", "program": "dft", "known_error": "We have no test on magnets, and in our tests on 54 other crystals with direct gaps over 1.2 eV, it missed the refractive index measured below the gap by 3% on average."}, "notes": ["In a magnet one shift for all transitions is crude, and those within an ion's own shell, which colour many such crystals, are missing. If p, d or f levels of Cm form a band edge, spin–orbit coupling mixes them, which can brighten a weak or forbidden transition, though not one that parity forbids, and can shrink the spread between polarisations. r²SCAN+U misplaces the f levels of Cm, so the transitions from or to them are unreliable.", "The onsets share the error of HSE06's gap. We have no test on such magnets, and in our tests on four magnetic dioxides of actinides HSE06 missed the measured gap by 0.3 eV on average.", "The remaining notes are on the crystal's structure and ground state.", "Nearly all the compounds of Cm from which the hull is built are copies of like elements' compounds, so a missing competing phase is likelier than usual.", "In our tests on oxides, the gap in r²SCAN with a U missed measured ones by 0.5 eV on average, and was about as often too wide as too narrow.", "With spin–orbit coupling a gap in r²SCAN+U is usually too narrow, so it needn't be nearer the real one than the gap without.", "r²SCAN+U can choose the wrong magnetic order, or give one to a crystal that really has none."], "caution": "Some of these results are doubtful; see the notes after them.", "structure": {"cell": {"a": 11.813, "b": 5.293, "c": 5.512, "beta": 90.46}, "sites": [["Ca", "2a", 0, 0, 0], ["Ca", "2a", 0.2131, 0, 0.5107], ["Ni", "2a", 0.3555, 0, 0.9858], ["Mn", "2a", 0.8581, 0, 0.4865], ["Cm", "2a", 0.4958, 0, 0.4661], ["Cm", "2a", 0.7177, 0, 0.9731], ["O", "2a", 0.0198, 0, 0.4346], ["O", "2a", 0.1838, 0, 0.929], ["O", "2a", 0.5326, 0, 0.0495], ["O", "2a", 0.6893, 0, 0.5423], ["O", "4b", 0.3391, 0.2534, 0.2488], ["O", "4b", 0.3748, 0.2551, 0.7269]], "relaxed_in": "r²SCAN+U (U = 2.4 eV on Ni and 1.7 eV on Mn)", "starting_structure": "a guess, made by putting other elements into another crystal's structure, with its cell estimated from like compounds, by learned potentials and a fit to DFT's volumes"}, "values": {"refractive_index_at_long_wavelengths": 2.26, "electronic_permittivity": 5.11, "refractive_index_at_589_nm": 2.39, "refractive_index_at_589_nm_by_polarisation": {"at 4° from a": 2.32, "along b": 2.41, "nearly perpendicular to the ab plane": 2.43}, "birefringence_at_long_wavelengths": 0.059, "birefringence_at_589_nm": 0.114, "abbe_number": 9.8, "onset_of_direct_absorption_at_1_per_μm_eV": 2.85, "onset_above_band_gap_eV": 0.02, "onset_of_direct_absorption_at_10_per_μm_eV": 3.01, "direct_absorption_at_589_nm_per_μm": 0, "efficiency_of_an_ideal_solar_cell_0.5_μm_thick_by_direct_absorption_percent": 6.2}, "ground_state": {"method": "r²SCAN+U", "program": "dft", "energy_above_hull_meV_per_atom": 34, "magnetic_order": "antiferromagnetic"}, "notes_on_the_results": {"notes": ["Every transition is moved up by 0.95 eV, which makes the least direct gap 2.85 eV, as in HSE06. That is also its band gap, to within 0.02 eV.", "The transition across r²SCAN+U's least direct gap is weak: its Kane energy 2|p|²/m is 0.63 eV, as a mean over polarisations. The first transition at that point whose mean Kane energy is 1 eV or more lies 0.79 eV higher.", "Some polarisation reaches 1 per μm at 2.85 eV, and at 3.31 eV all of them do, a spread of 0.46 eV. The first polarisation lies along b and the last at 18° from a, 90° apart.", "Up to 10 eV, the mean ε₂, smoothed by 0.1 eV, has peaks of 2.3 at 3.1 eV, 4.1 at 3.7 eV and 5.1 at 9.3 eV.", "Sunlight (AM1.5G) offers 2.8 mA/cm² above the band gap of 2.84 eV, of which a film 500 nm thick on a mirror, with no reflection at its front, absorbs 2.7. With only the radiative loss of a perfect absorber with that gap, a film's efficiency would be 6.2%.", "Spin–orbit coupling, which is left out, narrows the band gap by an estimated 0.20 eV, and may move the onsets by as much. The Abbe number would be lower, with the edge so near to blue light.", "The remaining notes are on the crystal's structure and ground state.", "The ground state's band edges weren't searched for again with spin–orbit coupling, so its gap with that may be too wide."]}, "run_times": {"this_property": ["HSE06 single point with band energies (28 atoms, 24 k-points, bands at 7 k-points, spin-polarised): 20 min on 16 vCPUs (Intel Xeon).", "r²SCAN+U single point with independent-particle optics, 2 runs (28 atoms, 120 k-points, spin-polarised): 2.5 min (1 k-point for the optics, 127 empty bands) and 74 min (166 empty bands, k·p interpolation between the k-points) on 16 vCPUs (Intel Xeon).", "Together these used 26 vCPU-hours."]}}